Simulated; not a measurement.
{"formula": "LaCuSn3", "space_group": "Cmmm", "property": "Bader charges", "method": {"name": "r²SCAN, with Bader's analysis of the density", "program": "our DFT code", "known_error": "In our tests on over 100 crystals, our DFT code's and VASP's mean charges of an element differed by 0.01 e in the median, and by about 0.3 e at most, in perchlorates, where our DFT code's match a calculation with all the electrons."}, "notes": ["Sites are numbered by element in the order of the structure's list, and are given only where an element's atoms differ by 0.05 e or more.", "A Bader charge is not an oxidation state: in a salt it's usually smaller, and in an alloy it also counts how the atoms share the space.", "Our own script averages the atoms' charges, and gives any maximum of the density on a bond between two like atoms of a non-metal or metalloid to those atoms.", "Electrons between the atoms, as in an electride, count as an atom's unless the density has a maximum there.", "The values leave out spin–orbit coupling.", "The remaining notes are on the crystal's structure and ground state.", "r²SCAN puts grey tin, the reference for Sn, about 0.1 eV per atom too far below white tin, the metal (against the real difference in Mehl et al., arXiv:2010.07168). So a metal's formation energy can be about 0.1 eV too high for each Sn atom, as our fit to measured intermetallics also finds, with a wide scatter. That changes its energy above the hull only where elemental Sn is a competing phase."], "values": {"mean_charges_e": {"La": 1.43, "Cu": -0.38, "Sn": -0.35}, "charges_of_unlike_sites_e": {"Sn1": -0.14, "Sn2": -0.14, "Sn3": -0.76}, "mean_basin_volumes_Å3": {"La": 24.7, "Cu": 16.5, "Sn": 28.5}}, "structure": {"cell": {"a": 4.622, "b": 23.797, "c": 4.614}, "sites": [["La", "4i", 0, 0.1675, 0], ["Cu", "4j", 0, 0.3891, 0.5], ["Sn", "4i", 0, 0.4406, 0], ["Sn", "4j", 0, 0.0596, 0.5], ["Sn", "4j", 0, 0.2839, 0.5]], "relaxed_in": "r²SCAN", "starting_structure": "a calculated one from the Alexandria database"}, "ground_state": {"method": "r²SCAN", "program": "our DFT code", "energy_above_hull_meV_per_atom": 14, "magnetic_order": "none"}, "run_times": {"this_property": ["Our DFT code, r²SCAN single point with Bader charges (10 atoms, 432 k-points): 19 s on 16 vCPUs (AMD EPYC)."]}}